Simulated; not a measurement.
{"formula": "Cd4TeSe3", "space_group": "Pmm2", "property": "doping limits", "method": {"name": "r²SCAN+rVV10 supercells of the charged native defects, at one k-point, corrected for their size, and set against HSE06's band edges", "program": "VASP 6.6.1, with our DFT code for the band edges and the permittivity, and pydefect 0.10.1 for the correction", "known_error": "Where two crystals' limits differed by 0.75 eV or more, the one with the lower value had reached the higher measured carrier density in 26 of 26 p-type pairs, mostly against three oxides, and 36 of 47 n-type ones, and in wide gaps the limits can be too hopeful by 0.7 eV or more."}, "notes": ["The limits are from vacancies of Cd, Te and Se; interstitial Cd, Te and Se; the antisites Se on Cd, Te on Cd, Cd on Se and Cd on Te. Net charges are in brackets, with any spin. With its electrons paired, each is taken at its usual charges, or, if it has none, at growing charges of both signs, up to one that is too great for it, and beyond 4 only as far as its ions' full charges lead. Unpaired electrons are tried where one of those states has a level for them. A listed state needn't be the defect's stable one anywhere in the gap, and at a high charge may include carriers that the host traps beside it. The supercell has 48 atoms, and its images lie 10.7 Å apart. There, at one mean-value k-point, away from Γ, VASP relaxed 70 defect structures with PBEsol, and then, with r²SCAN+rVV10, each defect's best at each charge that it held. A relaxation stops, often at its first step in the second functional, once it is predicted to gain under 4 meV more in the first or 8 meV in the second, and that gain is counted. One that runs out of steps may have up to 50 meV left. The size correction (after Kumagai and Oba) uses a static permittivity of 10.1 to 10.2 by axis.", "A limit is the Fermi level at which the first of these native defects costs nothing, and says nothing of whether a dopant dissolves or is shallow.", "The remaining notes are on the crystal's structure and ground state.", "Without spin–orbit coupling, a narrow gap in r²SCAN+rVV10 of a compound of Sb, Te, Hg or Tl can be too wide as well as too narrow.", "With spin–orbit coupling a gap in r²SCAN+rVV10 is usually too narrow, so it needn't be nearer the real one than the gap without."], "caution": "Some of these results are doubtful; see the notes after them.", "structure": {"cell": {"a": 4.391, "b": 8.786, "c": 6.187}, "sites": [["Cd", "1a", 0, 0, 0], ["Cd", "1b", 0, 0.5, 0.038], ["Cd", "2h", 0.5, 0.2616, 0.5377], ["Te", "1c", 0.5, 0, 0.2792], ["Se", "1d", 0.5, 0.5, 0.278], ["Se", "2g", 0, 0.2585, 0.7789]], "relaxed_in": "r²SCAN+rVV10", "starting_structure": "a calculated one from the Materials Project"}, "values": {"host_band_gap_eV": 1.28, "p_type_limit_above_valence_band_eV": -0.19, "n_type_limit_below_conduction_band_eV": -0.76, "growth_for_these_limits": "the best for each doping"}, "ground_state": {"method": "r²SCAN+rVV10", "program": "our DFT code", "energy_above_hull_meV_per_atom": 8, "magnetic_order": "none"}, "notes_on_the_results": {"notes": ["Aligned by the mean electrostatic potential, HSE06's valence-band top lies 0.23 eV below r²SCAN+rVV10's, and its conduction-band bottom 0.23 eV above r²SCAN+rVV10's, whose gap is 0.82 eV with the supercell's settings. These values leave out spin–orbit coupling, which narrows the ground state's gap by 0.12 eV. The chemical potentials are bounded by the crystal's competing phases, calculated in our DFT code with r²SCAN+rVV10 at 0 K. Any lower form of its own formula is ignored. These energies put the crystal 8 meV per atom above its competing phases of other formulas, which is within the functional's error, so it is taken as level with them, which narrows the chemical potentials' range or fixes them.", "p-type limit: −0.19 eV, counted from the valence-band top into the gap, and so inside the band. Only with the Fermi level there would interstitial Cd (2+) cost nothing. By HSE06's edges that is too near the edge to tell whether p-type doping is hindered. This is with chemical potentials, counted from the elements at 0 K, of −1.03 eV for Cd, 0.00 eV for Te and −0.42 eV for Se, in equilibrium with elemental Te, solid CdSe from the Materials Project and solid CdTe from the Materials Project.", "In that growth, with the Fermi level at the valence-band top, the formation energies, in the order in which the donors would pin it, are 0.38 eV for interstitial Cd (2+), 0.81 eV for Te on Cd (2+), 1.10 eV for the Se vacancy (2+), 1.16 eV for the Te vacancy (2+), 3.17 eV for Cd on Se (4+), 3.21 eV for Cd on Te (4+), 1.68 eV for Se on Cd (2+), 2.85 eV for Cd on Se (3+, spin 1/2), 2.88 eV for Cd on Te (3+, spin 1/2), 1.05 eV for Te on Cd (+, spin 1/2), 2.33 eV for Cd on Se (2+), 2.44 eV for Cd on Te (2+), 1.71 eV for Se on Cd (+, spin 1/2), 2.06 eV for interstitial Cd (+, spin 1/2), 3.27 eV for Cd on Se (+, spin 1/2) and 3.42 eV for Cd on Te (+, spin 1/2). Where a defect costs more at a greater charge, by these energies it never takes that charge with the Fermi level in the gap. Interstitial Cd (2+) has 2 Se at 2.72 Å, 2 Te at 2.82 Å and 1 Cd at 3.11 Å.", "n-type limit: −0.76 eV, counted from the conduction-band bottom into the gap, and so inside the band. Only with the Fermi level there would the Cd vacancy (2−) cost nothing. This is with chemical potentials, counted from the elements at 0 K, of 0.00 eV for Cd, −1.03 eV for Te and −1.45 eV for Se, in equilibrium with elemental Cd, solid CdSe from the Materials Project and solid CdTe from the Materials Project.", "In that growth, with the Fermi level at the conduction-band bottom, the formation energies, in the order in which the acceptors would pin it, are 1.53 eV for the Cd vacancy (2−), 2.13 eV for the Se vacancy (2−), 2.48 eV for the Te vacancy (2−), 6.32 eV for Cd on Se (4−), 6.58 eV for Cd on Te (4−), 3.29 eV for Cd on Te (2−), 5.15 eV for Cd on Se (3−, spin 1/2), 1.85 eV for the Se vacancy (−, spin 1/2), 3.76 eV for Cd on Se (2−), 2.09 eV for the Te vacancy (−, spin 1/2), 4.22 eV for interstitial Se (2−), 2.34 eV for the Cd vacancy (−, spin 1/2), 2.45 eV for Cd on Te (−, spin 1/2), 2.47 eV for Cd on Se (−, spin 1/2), 5.45 eV for interstitial Te (2−) and 3.83 eV for interstitial Se (−, spin 1/2). Where a defect costs more at a greater charge, by these energies it never takes that charge with the Fermi level in the gap. Around the Cd vacancy (2−), its 2 nearest Se (at first 2.65 Å away) move about 0.25 Å inwards, and its 2 nearest Te (at first 2.79 Å away) move about 0.35 Å inwards.", "Se on Cd (4+), Se on Cd (3+), Te on Cd (4+) and Te on Cd (3+) are left out, since each doesn't hold that charge here, and takes electrons from the valence band or from distant atoms. Interstitial Te (−) and Cd on Te (3−) are left out, since each doesn't hold that charge here, and gives electrons to the conduction band or to distant atoms. Whether a defect holds a charge was tested only in PBEsol or r²SCAN, so a state that is left out might be held with the Fermi level between r²SCAN's band edge and HSE06's. Both limits lie beyond r²SCAN's own band edges, so such a state could pin the Fermi level sooner. A hole or an electron in a wide orbital that is made of a band's own states is taken to move with that band's edge from r²SCAN to HSE06. The formation energies above include that change, which is 0.23 eV for interstitial Cd (+, spin 1/2), 0.23 eV for the Cd vacancy (−, spin 1/2), 0.46 eV for Cd on Se (2−), 0.23 eV for Cd on Se (3−, spin 1/2) and 0.46 eV for Cd on Te (4−). Far inside a band, a charge state that wasn't calculated can form first. So may one that the defect doesn't hold at the band's edge. Such a limit can therefore be too hopeful, by up to about 1 eV."]}, "run_times": {"this_property": ["Our DFT code, r²SCAN single point, 2 runs (8 atoms): 9 s (54 k-points) and 18 s (144 k-points) on 4 vCPUs (Intel Xeon 6975P-C).", "Our DFT code, r²SCAN single point with band energies, 3 runs (8 atoms): from 12 s (96 k-points, bands at 4 k-points) to 24 s (108 k-points, bands at 4 k-points) on 4 vCPUs, summing to 55 s.", "Our DFT code, HSE06 single point (8 atoms, 90 k-points): 1.7 min on 16 vCPUs (AMD EPYC).", "Our DFT code, r²SCAN DFPT Γ-point phonons, permittivity and Born charges with their ground state (8 atoms, 96 k-points, 350-point k-mesh for the density and further k-points of its own for the field's response): 2.7 min on 16 vCPUs (Intel Xeon).", "pydefect, finite-size charge corrections, 103 runs: 2 to 3 s each on 4 vCPUs, summing to 3.8 min.", "Its runs, timed or not, include those on the perfect crystal, and any on an element, but not those behind its hull of competing phases."]}}